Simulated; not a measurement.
{"formula": "RbDyO2", "space_group": "R-3m", "property": "point defect", "of": {"defect": "Cl on O's site"}, "method": {"name": "HSE06 supercell at one k-point, with the atoms held where r²SCAN left them after a search in PBEsol, and corrected for its size", "program": "VASP 6.6.1, with our DFT code for the band gap and the permittivities, and pydefect 0.10.1 for the correction"}, "notes": ["Charges from +1 to −1 were calculated, in a supercell of 48 atoms whose images lie 9.7 Å apart. There, at one mean-value k-point, away from Γ, VASP relaxed nine defect structures with PBEsol, and then, with r²SCAN, the best at each charge that the defect held. A relaxation stops, often at its first step in the second functional, once it is predicted to gain under 4 meV more in the first or 8 meV in the second, and that gain is counted. One that runs out of steps may have up to 50 meV left. The size correction (after Kumagai and Oba) uses a static permittivity of 10.0 to 17.0 by axis.", "Only the nearest neighbours are listed, so longer bonds may be left out.", "The remaining notes are on the crystal's structure and ground state.", "Dy is calculated as trivalent, with its 4f electrons held in the core, so their moment and levels are left out. Its PAW file is pslibrary's, regenerated with an added f projector that was set by agreement with VASP.", "The gap in r²SCAN is usually too narrow, but the 4f levels that are left out, above all Pr's and Tb's, can really lie inside a wide gap, and make the real one narrower still."], "caution": "Some of these results are doubtful; see the notes after them.", "values": {"host_band_gap_eV": 5.08, "stable_charges": [1, 0], "transition_levels": [{"charges": "+1/0", "above_valence_band_eV": 5.04, "below_conduction_band_eV": 0.04, "kind": "shallow donor"}]}, "structure": {"cell": {"a": 3.478, "c": 19.527}, "sites": [["Rb", "3a", 0, 0, 0], ["Dy", "3b", 0, 0, 0.5], ["O", "6c", 0, 0, 0.2253]], "relaxed_in": "r²SCAN", "starting_structure": "a measured one from the Crystallography Open Database"}, "ground_state": {"method": "r²SCAN", "program": "our DFT code", "energy_above_hull_meV_per_atom": 0, "magnetic_order_without_4f_moments": "none"}, "notes_on_the_results": {"notes": ["VASP then ran HSE06 on two of the defect's structures and on the perfect cell, with the atoms held. Those are the states that were stable in r²SCAN or might become so, and the hybrid hasn't tested any other charge. The valence-band top is the perfect cell's highest level, moved by r²SCAN's step from its k-point to the true top, and the gap of 5.1 eV is HSE06's by our DFT code. The 4f electrons of Dy are held in the core, so any band edge, level or trapping that they would bring is left out.", "As the Fermi level rises through the gap, the defect's charge goes from +1 to 0. (+1/0) is shallow: no deeper state of its electron was found, and a hydrogen-like model with a calculated band mass of 0.57 free-electron masses binds it by roughly 0.038 eV. No negative state was found to be stable in the gap.", "Counting from the valence-band top, the study from r²SCAN's energies, in the same gap, has (+1/0) shallow, about 0.038 eV from the conduction-band bottom by a hydrogen-like model.", "At a charge of +1, it has 3 Dy at 2.72 Å, 3 Rb at 2.92 Å and 3 O at 3.28 Å, where O had 3 Dy at 2.31 Å, 3 Rb at 2.91 Å and 3 O at 3.04 Å, and lies 0.4 Å off the site.", "In HSE06 some of the charge is in a band at a charge of 0, so that state is left out.", "At a charge of −1 the extra electrons spread widely from each of the search's usual starting structures that settled in PBEsol, whose conduction band lies too low. So three distorted starting structures were relaxed again at a k-point where that band lies 0.30 eV higher. None gave a settled structure with those electrons localised in the gap. A DX centre isn't ruled out.", "These further numbers aren't settled. A state at a charge of 0 isn't counted, since some of the charge is in a band. If it is counted, then by HSE06's own states, at +1 and 0, (+1/0) lies 0.01 eV below the conduction-band bottom. The energy of so spread an electron depends on the cell. At its one k-point, the perfect crystal's lowest empty level lies 0.35 eV above the conduction-band bottom, and the electron gains up to 0.16 eV by exchange with itself.", "A shallow level's depth isn't the hybrid's own, since the model takes its mass and permittivity from the study in r²SCAN. HSE06 often makes so wide a gap too narrow, by a few tenths of an eV or, in the widest, by over 2 eV, so levels may lie further from one edge or both than is given, and one just inside the true gap may be missed.", "Another form of this crystal is 2 meV per atom lower, so this one may be unstable to a distortion that this supercell can't hold."], "on_the_method": {"known_error": "Twenty donors' levels were 0.13 eV from measured ones on average, but the eight deeper than 0.1 eV were 0.3 off and the worst 1.2."}}, "run_times": {"this_property": ["Our DFT code, r²SCAN single point (4 atoms, 196 k-points): 5 s on 4 vCPUs (AMD EPYC).", "Our DFT code, HSE06 single point with band energies (4 atoms, 81 k-points, bands at 2 k-points): 19 s on 16 vCPUs (AMD EPYC).", "Our DFT code, r²SCAN single point with band energies (4 atoms, 432 k-points, bands at 4 k-points): 7 s on 4 vCPUs (AMD EPYC).", "Our DFT code, r²SCAN DFPT Γ-point phonons, permittivity and Born charges with their ground state (4 atoms, 196 k-points, 256-point k-mesh for the field's response in a reduced basis, 672-point k-mesh for the sum of the electric susceptibility): 99 s on 4 vCPUs (Intel Xeon 6975P-C).", "pydefect, finite-size charge corrections, 9 runs: 2 s each on 4 vCPUs, summing to 18 s.", "Its runs, timed or not, include those on the perfect crystal, and the semilocal search for the defect's structures."]}}